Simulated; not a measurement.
{"formula": "Sr5Nb4O15", "space_group": "P-3m1", "property": "dielectric response", "method": {"name": "r²SCAN perturbation theory, at 0 K", "program": "dft", "known_error": "In our tests against measurements, in r²SCAN, electronic permittivities under 5, in transition metals' compounds, were typically 10% off (4 crystals)."}, "notes": ["The indices and the reflectance, at normal incidence, hold well below the gap and above the vibrations, and the polarisability is by Clausius and Mossotti's relation. A single permittivity is a mean over directions, and the single index and the reflectance follow from the mean electronic permittivity. The principal indices are listed lowest first, and the birefringence is their spread.", "Tensors have x along a and y in the plane of a and b, and a Born tensor is that of the atom at its site's listed position, with a row for each direction of the field. An element's sites are numbered in the structure's order.", "The listed frequencies are harmonic, at Γ and transverse, with each degenerate set given once, and a negative one is imaginary. Stability away from Γ wasn't calculated.", "The remaining notes are on the crystal's structure and ground state.", "In a wide-gap oxide of Ti, V, Nb, Ta, Mo or W, the gap in r²SCAN is typically 0 to 15% below the measured edge of absorption, by our tests."], "caution": "The crystal's structure or ground state is in some doubt; see the notes after the results.", "structure": {"cell": {"a": 5.666, "c": 11.502}, "sites": [["Sr", "1a", 0, 0, 0], ["Sr", "2d", "1/3", "2/3", 0.2183], ["Sr", "2d", "1/3", "2/3", 0.5629], ["Nb", "2c", 0, 0, 0.321], ["Nb", "2d", "1/3", "2/3", 0.894], ["O", "3e", 0.5, 0, 0], ["O", "6i", 0.1656, 0.8344, 0.8062], ["O", "6i", 0.169, 0.831, 0.3917]], "relaxed_in": "r²SCAN", "starting_structure": "a guess, made by putting other elements into another crystal's structure, and relaxing or resizing it with learned potentials"}, "values": {"static_permittivity": null, "electronic_permittivity": 4.5, "ionic_permittivity": null, "refractive_index": 2.12, "principal_refractive_indices": [2.041, 2.16, 2.16], "birefringence": 0.119, "reflectance_below_the_gap": 0.129, "electronic_polarisability_Å3_per_formula_unit": 41.1, "static_permittivity_tensor": null, "electronic_permittivity_tensor": [[4.66, 0, 0], [0, 4.66, 0], [0, 0, 4.17]], "born_charges_e": [{"site": "Sr1", "mean": 2.41, "tensor": [[2.67, 0, 0], [0, 2.67, 0], [0, 0, 1.88]]}, {"site": "Sr2", "mean": 2.53, "tensor": [[2.7, 0, 0], [0, 2.7, 0], [0, 0, 2.19]]}, {"site": "Sr3", "mean": 2.94, "tensor": [[2.71, 0, 0], [0, 2.71, 0], [0, 0, 3.41]]}, {"site": "Nb1", "mean": 5.92, "tensor": [[6.32, 0, 0], [0, 6.32, 0], [0, 0, 5.11]]}, {"site": "Nb2", "mean": 7.34, "tensor": [[7.94, 0, 0], [0, 7.94, 0], [0, 0, 6.14]]}, {"site": "O1", "mean": -2.98, "tensor": [[-1.82, 0, 0], [0, -4.5, -2.0], [0, -1.62, -2.61]]}, {"site": "O2", "mean": -2.78, "tensor": [[-3.55, 1.06, -1.42], [1.06, -2.32, 0.82], [-1.23, 0.71, -2.46]]}, {"site": "O3", "mean": -2.38, "tensor": [[-2.94, 0.79, -0.58], [0.79, -2.03, 0.33], [-0.73, 0.42, -2.17]]}], "infrared_active_frequencies_cm-1": [-88, 49, 82, 106, 108, 122, 141, 145, 211, 237, 241, 262, 300, 361, 420, 421, 423, 545, 588, 631, 702, 847, 876], "permittivity_that_each_adds": null, "other_optical_frequencies_cm-1": [-118, -106, 84, 111, 113, 114, 116, 134, 162, 178, 184, 227, 246, 302, 307, 323, 386, 430, 445, 589, 692, 815, 870], "highest_polar_longitudinal_frequency_cm-1": 877}, "ground_state": {"method": "r²SCAN", "program": "dft", "energy_above_hull_meV_per_atom": 15, "magnetic_order": "none"}, "notes_on_the_results": {"notes": ["The static permittivity is too unsure to count as a result. A vibration at Γ is imaginary, at 118i cm⁻¹, so in r²SCAN the crystal would distort, unless zero-point motion or heat holds it. The ions' response holds only at a minimum. Moving the atoms along the vibration at 118i cm⁻¹ would lower the space group to P-3. From the electrons and the real vibrations alone, the static permittivity would be 190 in the plane of a and b and 21.1 along c, with a mean of 134.", "The lowest optical vibration's kinetic energy is 100% O, and the highest one's 98% O.", "By site, the lowest vibration's kinetic energy is 87% O3 and 13% O2.", "The structure's symmetry forbids piezoelectricity.", "The remaining notes are on the crystal's structure and ground state.", "The crystal lies 15 meV per atom above another structure of this formula, a measured one (COD 8101224) in space group P-3c1."]}, "run_times": {"this_property": ["r²SCAN DFPT Γ-point phonons, permittivity and Born charges with their ground state (24 atoms, 36 k-points, further k-points of its own for the field's response): 64 s on 16 vCPUs (AMD EPYC)."]}}